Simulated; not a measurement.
{"formula": "Pd3Al2", "space_group": "P6_3/mmc", "property": "optical response and colour of a metal", "method": {"name": "r²SCAN", "program": "dft", "known_error": "In our tests on 21 metals, its reflectance near 633 nm missed the measured one by 4 percentage points in the median, but by 19 to 28 in copper, TiN and AuAl₂, and in an earlier test by 38 in VN."}, "notes": ["The spectrum is that of independent particles, without local fields or spin–orbit coupling. The free electrons' damping isn't calculated, but taken as 0.1 eV. The transitions between bands are smeared by 0.1 eV, and their lifetimes, which would smooth peaks and dips, are left out.", "A reflectance is a flat surface's at normal incidence, and the colour is that of its mirror reflection in daylight. They and ε are means over polarisations. The film is free-standing and has that mean ε, and the sunlight is AM1.5G. The sphere is far smaller than the wavelength, and a value for a range is a mean over photon energy.", "The lowest plasmon is taken as the first energy at which ε₁ rises through zero with an ε₂ under 2, or under 5 if that zero is sharp. The strongest peak of energy loss can lie far higher. Over 8 eV ε₁ often grazes zero, so the plasmon can be many eV wide, and another zero could have counted. Its energy hasn't been tested against measurement."], "caution": "The crystal's structure or ground state is in some doubt; see the notes after the results.", "values": {"unscreened_plasma_energy_of_free_electrons_eV": 3.61, "least_unscreened_plasma_energy_over_polarisations_eV": 3.31, "polarisation_of_plasmon_and_onset": "along c", "lowest_plasmon_eV": 16.84, "interband_onset_eV": null, "reflectance_percent": {"450 nm": 59, "550 nm": 62, "633 nm": 62, "650 nm": 62}, "permittivity_at_633_nm": {"ε1": -6.8, "ε2": 22}, "interband_ε2": {"0.5 eV": 124, "0.75 eV": 51, "1 eV": 37, "1.25 eV": 31, "1.5 eV": 29, "2 eV": 21, "3 eV": 11, "5 eV": 4.5}, "plasmonic_quality_−ε1/ε2_at_633_nm": 0.31, "colour_CIELAB": {"L*": 83, "a*": -1, "b*": 3, "C*": 3}, "sunlight_absorbed_by_an_opaque_piece_percent": 36, "daylight_through_a_10_nm_film_percent": 22, "width_of_hyperbolic_range_eV": 0.0, "absorption_of_a_small_sphere_in_water_um2_per_um3": {"400 to 700 nm": 17, "700 to 1350 nm": 4.6}, "mean_interband_ε2_from_800_to_2500_nm": 48}, "structure": {"cell": {"a": 5.411, "c": 12.767}, "sites": [["Pd", "12k", 0.1662, 0.3324, 0.095], ["Al", "2b", 0, 0, 0.25], ["Al", "2c", "1/3", "2/3", 0.25], ["Al", "4f", "1/3", "2/3", 0.5752]], "relaxed_in": "r²SCAN", "starting_structure": "a guess, made by putting other elements into a known structure and scaling its cell"}, "ground_state": {"method": "r²SCAN", "program": "dft", "energy_above_hull_meV_per_atom": 159, "magnetic_order": "none"}, "notes_on_the_results": {"notes": ["The free electrons' plasma energy is 3.61 eV (3.3 across c and 4.2 along c). The plasmon is given for light polarised along c, where the crystal conducts best. That polarisation's ε₁ first rises through zero at 0.33 eV, but with an ε₂ of 173 that is too damped to count as a plasmon. The lowest zero that is sharp, or has little loss, is the plasmon at 16.84 eV.", "For light polarised along c, the ε₂ of the transitions between bands is already over 1 at 0.3 eV, the lowest energy that is looked at, so no onset is given. A clear window, in which it stays under 1 just above the plasmon, is looked for only where the plasmon lies under 5 eV.", "At 633 nm, depending on the polarisation, it reflects 59% across c and 67% along c, a contrast of 8 points.", "Between 0.5 and 5 eV, a small sphere of it in water absorbs with its most prominent peak at 4.40 eV, where its cross-section for each volume is 92 μm² per μm³ and ε is −2.4 + 4.2i for the polarisation that absorbs most. The sphere's plasmon needs ε₁ near −3.5 and a small ε₂.", "From 4.90 eV to 6.36 eV, ε₁ is negative for one polarisation and positive for another, and that is the widest of several such stretches. But to count as hyperbolic it has to be larger in size than ε₂ in both, and no such range is 0.05 eV wide. Within that stretch it comes nearest at 5.96 eV, where ε is 0.77 + 4.7i across c and −0.87 + 3.2i along c.", "The remaining notes are on the crystal's structure and ground state.", "Another structure of this formula, one from Alexandria in space group I4/mmm, lies 141 meV per atom below the crystal."]}, "run_times": {"this_property": ["r²SCAN single point with independent-particle optics (20 atoms, 256 k-points, 280 bands, k·p interpolation between the k-points): 2.0 min on 4 vCPUs (AMD EPYC)."]}}